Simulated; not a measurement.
{"formula": "RbBe2CrF8", "space_group": "R-3", "property": "relaxed structure and formation energy", "method": {"name": "r²SCAN+U (U = 1 eV on Cr)", "program": "dft", "known_error": "On oxides and halides with a U in our tests, it missed measured formation enthalpies by 0.03 eV per atom and volumes by 1% on average. Its competing phases and elements may have used any of our builds. Put on one zero, their energies agreed within 0.13 meV per atom in nine of ten, but about one magnetic run in fifty ended in another state."}, "notes": ["A learned potential took the relaxation's first steps, and DFT finished it. No distortion of lower symmetry was looked for, except any that an order of spins or orbitals brings, so the crystal may be unstable against one.", "The hull is built from a list of measured and predicted phases of these elements, in the same method. Most of those were relaxed by a learned potential and then loosely by DFT, which in a few left the potential's cell as it was.", "The energies of the metals with a U, and of O₂, F₂ and Cl₂, each have a shift that is fitted to measured formation enthalpies.", "In our tests on fluorides of Cr and Co, the method favoured the metal's higher valence by about 0.2 eV per metal atom, which bears on the energy above the hull.", "A label such as F1 counts that element's sites, in the structure's order.", "The formation energy is relative to bcc Rb, hcp Be, Cr's fitted energy and F₂'s fitted energy.", "Our list of phases has no other structure of this formula, so none was compared.", "In our tests on five chlorides and bromides, the gap in r²SCAN with a U was up to 1.5 eV too narrow. We have tested no fluoride, whose gap may be several eV too narrow.", "r²SCAN+U can choose the wrong magnetic order, or give one to a crystal that really has none."], "caution": "Some of these results are doubtful; see the notes after them.", "structure": {"cell": {"a": 4.778, "c": 24.465}, "sites": [["Rb", "3a", 0, 0, 0], ["Be", "6c", 0, 0, 0.236], ["Cr", "3b", 0, 0, 0.5], ["F", "6c", 0, 0, 0.2966], ["F", "18f", 0.0099, 0.3782, 0.8795]], "relaxed_in": "r²SCAN+U (U = 1 eV on Cr)", "before_relaxation": {"source": "a calculated one from the Alexandria database", "space_group": "R-3", "cell": {"a": 4.89, "c": 25.078}, "sites": [["Rb", "3a", 0, 0, 0], ["Be", "6c", 0, 0, 0.2356], ["Cr", "3b", 0, 0, 0.5], ["F", "6c", 0, 0, 0.2953], ["F", "18f", 0.011, 0.387, 0.8794]]}}, "values": {"formation_energy_eV_per_atom": -3.31, "energy_above_hull_meV_per_atom": 6, "band_gap_eV": 4.25, "gap_is_direct": true, "least_direct_gap_eV": 4.25, "density_g_per_cm3": 3.17, "volume_Å3_per_atom": 13.44, "magnetic_order": "ferromagnetic", "kind_of_order_is_decided_in_this_method": false, "net_moment_μB_per_formula_unit": 3.0, "dimensions_of_bonding": 3, "is_polar": false, "nearest_neighbours_Å": {"Be–F": 1.48, "Cr–F": 1.91, "Rb–F": 2.9}, "neighbours": {"Rb": "12 F (6 at 2.90 and 6 at 3.45 Å)", "Be": "4 F (1 at 1.48 and 3 at 1.58 Å) [BeF₄ tetrahedron]", "Cr": "6 F at 1.91 Å [CrF₆ octahedron]", "F1": "1 Be at 1.48 Å and 3 Rb at 2.90 Å", "F2": "1 Be at 1.58 Å, 1 Cr at 1.91 Å and 1 Rb at 3.45 Å"}, "shortest_distances_of_other_pairs_Å": {"Be–Cr": 3.24, "Rb–Be": 3.64}, "lowest_mixture_of_other_formulas": [{"formula": "RbBe2F5", "space_group": "P1", "share_of_atoms": 0.4, "formation_energy_eV_per_atom": -3.447, "structure_is_from": "the Materials Project"}, {"formula": "Rb2Cr5F17", "space_group": "Cmcm", "share_of_atoms": 0.4, "formation_energy_eV_per_atom": -3.085}, {"formula": "BeF2", "space_group": "P3_121", "share_of_atoms": 0.2, "formation_energy_eV_per_atom": -3.517, "structure_is_from": "the Materials Project"}], "energy_above_that_mixture_meV_per_atom": 6}, "notes_on_the_results": {"notes": ["The lowest orders that were compared lie within 1 meV per magnetic atom of each other, so in this method the crystal would order only below about 10 K, if at all, unless other pairs of spins couple more strongly.", "Through its 4 F, Be shares corners with 3 Cr. Through its 6 F, Cr shares corners with 6 Be. That count leaves out Rb.", "The magnetic order is undecided, since the lowest states are too close to rank with confidence.", "Occupations of the d shells' natural orbitals, out of 1 for each spin, with U = 1 eV on Cr: Cr, majority 0.97 × 3, 0.23 × 2 and minority 0.19 × 2, 0.09, 0.08 × 2.", "The band gap is direct, at the zone-boundary point k = (0, 0.5, 1). Both edges of the gap belong to the majority spin. The valence bands are as high at the zone-boundary point k = (0.5, 0, 0.5), to within 0.01 eV. Here k is in the reciprocal axes of the conventional cell."]}, "run_times": {"relaxation_and_ground_state": ["The learned potential PET-OMat, first guess at the structure, which DFT may not use (12 atoms): 12 s on 4 vCPUs (AMD EPYC).", "r²SCAN+U single point, 5 runs (12 atoms): from 14 s (64 k-points, light settings) to 27 s (128 k-points, spin-polarised, light settings) on 4 vCPUs (Intel Xeon), summing to 1.7 min.", "r²SCAN+U single point, 5 runs (spin-polarised): from 10 s (24 atoms, 49 k-points, light settings) to 16 s (24 atoms, 64 k-points, light settings) on 16 vCPUs (Intel Xeon), summing to 62 s.", "r²SCAN+U relaxation (12 atoms, 64 k-points, spin-polarised, 7 steps): 17 s on 16 vCPUs (Intel Xeon).", "r²SCAN+U single point with band energies, 2 runs (12 atoms, 256 k-points, spin-polarised): 10 s (bands at 19 k-points) and 14 s (bands at 68 k-points) on 16 vCPUs (Intel Xeon).", "Together these used 35 vCPU-minutes."]}}